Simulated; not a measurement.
{"series": "Knocking atoms off bare Mo(110), then modified (added N: 1 in the cell, or 1.2 per nm²), along the normal", "what_changes": "the kicked atoms", "about": "These values are gathered from the members' own records, and the series may have further members that aren't given here. A pair of members is compared in the methods that have both. The methods disagree on it if two put it in opposite orders, each by more than any stated margin, and it's otherwise too close to tell if one is within that margin. Signs are counted likewise. A percentage is null where the mean size is within the margin. Agreement between methods doesn't show that they're right.", "quantities": [{"quantity": "the least kick that takes it off, in eV", "methods_and_checks": ["Molecular dynamics in r²SCAN in VASP, on few k-points, with each threshold found to within 3%. Where surfaces are compared, each has one site, chosen for its few bonds to the host, and beside a foreign atom if any is. It needn't be the easiest site. A group's atoms all get the same velocity, and the threshold for a recoil of just one of them could be quite different. A sample was searched again in other functionals. Three thresholds in r²SCAN were checked against electron-beam damage. A threshold's largest part is the energy to free an atom, which was checked by 24 elements' cohesive energies, without zero-point or spin–orbit terms. In r²SCAN those are a mean of 0.36 eV (6%) off, and the differences between elements 0.51 eV (25%), of which 94% have the right sign. The three thresholds meet the marks that were set beforehand, but those differences miss theirs, of 20%, so a comparison between elemental solids is rough."], "members": [{"member": "Mo from atom 52, with 11 bonds to Mo and N", "r²SCAN": 9.39}, {"member": "MoN from atom 52, with 13 bonds to Mo", "note": "Mo leaves.", "r²SCAN": 9.08}, {"member": "N from atom 60, with 4 bonds to Mo", "r²SCAN": 6.77}]}, {"quantity": "the frozen removal energy, in eV", "methods_and_checks": ["In VASP, on few k-points. The energy to take the kicked atoms far away with every atom frozen, theirs and the slab's, as single points on the r²SCAN structure. The slab and the free atoms are each neutral, and each the lowest that a few starting spins led to. The other methods start from r²SCAN's electronic states, and only rVV10 has long-range dispersion. Nothing relaxes, so it's more than a desorption energy. It can't be measured."], "members": [{"member": "Mo from atom 52, with 11 bonds to Mo and N", "r²SCAN": 7.16, "r²SCAN+rVV10": 7.56, "PBEsol": 8.77, "RPBE": 6.86}, {"member": "MoN from atom 52, with 13 bonds to Mo", "r²SCAN": 12.43, "r²SCAN+rVV10": 12.91, "PBEsol": 14.29, "RPBE": 11.62}, {"member": "N from atom 60, with 4 bonds to Mo", "r²SCAN": 6.59, "r²SCAN+rVV10": 6.7, "PBEsol": 7.35, "RPBE": 6.36}], "agreement": {"margin": 0.1, "all methods": {"on_each_member's_sign": {"agree": 3, "disagree": 0}, "on_each_pair's_order": {"agree": 3, "disagree": 0}}, "r²SCAN+rVV10 against r²SCAN": {"on_each_member's_sign": {"agree": 3, "disagree": 0}, "on_each_pair's_order": {"agree": 3, "disagree": 0}, "mean_difference": 0.33, "mean_absolute_difference_as_percent_of_the_mean_size": 3.8, "mean_absolute_difference_in_changes_between_members_as_percent_of_their_mean_size": 6.3}, "PBEsol against r²SCAN": {"on_each_member's_sign": {"agree": 3, "disagree": 0}, "on_each_pair's_order": {"agree": 3, "disagree": 0}, "mean_difference": 1.41, "mean_absolute_difference_as_percent_of_the_mean_size": 16.2, "mean_absolute_difference_in_changes_between_members_as_percent_of_their_mean_size": 18.8}, "RPBE against r²SCAN": {"on_each_member's_sign": {"agree": 3, "disagree": 0}, "on_each_pair's_order": {"agree": 3, "disagree": 0}, "mean_difference": -0.447, "mean_absolute_difference_as_percent_of_the_mean_size": 5.1, "mean_absolute_difference_in_changes_between_members_as_percent_of_their_mean_size": 9.9}}}]}